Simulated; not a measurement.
{"formula": "LiAgPuF6", "space_group": "P-31c", "property": "band gap", "method": {"name": "HSE06, without phonons or spin–orbit coupling", "program": "dft", "known_error": "We have no test on such magnets, and in our tests on four magnetic dioxides of actinides HSE06 missed the measured gap by 0.3 eV on average."}, "notes": ["Spin–orbit coupling, which is left out, splits a partly filled f shell, and may change this gap markedly.", "The remaining notes are on the crystal's structure and ground state.", "A partly filled 5f shell has several states in r²SCAN, and a calculation can end in one that is up to 0.1 eV per atom above the lowest, with another gap and another ranking of the magnetic orders.", "r²SCAN puts the filled 5f levels of plutonium too high and the empty ones too low, so the real gap may be much wider than r²SCAN's, as it was by 1.5 to 2 eV in our tests of three dioxides.", "r²SCAN can choose the wrong magnetic order, or give one to a crystal that really has none."], "caution": "The crystal's structure or ground state is in some doubt; see the notes after the results.", "values": {"band_gap_eV": 3.09, "gap_type": "direct", "valence_top_at": "M", "conduction_bottom_at": "M", "least_direct_gap_eV": 3.09, "band_gap_with_spin_orbit_eV": null}, "structure": {"cell": {"a": 5.602, "c": 9.837}, "sites": [["Li", "2c", "1/3", "2/3", 0.25], ["Ag", "2b", 0, 0, 0], ["Pu", "2d", "2/3", "1/3", 0.25], ["F", "12i", 0.0174, 0.3706, 0.1385]], "relaxed_in": "r²SCAN", "starting_structure": "a calculated one from the Alexandria database"}, "ground_state": {"method": "r²SCAN", "program": "dft", "energy_above_hull_meV_per_atom": 85, "band_gap_eV": 1.23, "band_gap_with_spin_orbit_eV": 1.14, "magnetic_order": "ferromagnetic", "kind_of_order_is_decided_in_this_method": false}, "notes_on_the_results": {"notes": ["Both edges belong to the majority spin.", "The conduction bands are as low at Γ, to within 0.01 eV.", "HSE06 with spin–orbit coupling isn't set up here for magnets. The change that the coupling makes in r²SCAN would leave a gap of 3.01 eV, but what it does to this partly filled shell there needn't hold in HSE06.", "The remaining notes are on the crystal's structure and ground state.", "The ground state's moments on plutonium are the spins alone, without the orbital moments that spin–orbit coupling brings. The real moments on plutonium, and their order, may be quite different, or they may vanish.", "The magnetic order is undecided, since the lowest states are too close to rank with confidence.", "The gap depends on the order: in r²SCAN and on the same k-points, another state, with opposed spins and no net moment, has a gap that is 0.09 eV wider.", "A distortion to a lower symmetry strains the crystal by up to 1.6% and shifts atoms by up to 0.05 Å, which is averaged out in the structure that is given."]}, "run_times": {"this_property": ["HSE06 single point with band energies, 2 runs (18 atoms, 30 k-points, bands at 5 k-points, spin-polarised): 8.3 to 8.5 min each on 16 vCPUs (Intel Xeon).", "PBEsol+U single point, 2 runs (18 atoms, 12 k-points, spin-polarised): 16 to 22 s each on 4 vCPUs (Intel Xeon).", "PBEsol+U search for the lowest filling of the orbitals (18 atoms, 12 k-points, spin-polarised, light settings): 85 s on 4 vCPUs (Intel Xeon).", "Together these used 4.6 vCPU-hours."]}}